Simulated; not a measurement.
{"material": "amorphous Tb₂O₃ on monolayer WS₂", "family": "amorphous insulators on monolayer channels", "design": {"channel": "WS2", "host": "Tb", "guest": null, "share": 0.3, "nitrogen": 0}, "what": "one periodic stack of amorphous Tb₂O₃ and monolayer WS₂, with two interfaces", "formula": "Tb42W12H8O67S24", "method": "A stack is periodic, with one perfect trigonal prismatic sheet of 12 formula units between the two faces of a film of the insulator. The film was melted and quenched alone by the learned potential PET-MAD, with every mass set to 25 u, and four hydrogens on each face, which extra anions balance (two H₂O in an oxide). Restraints kept it within 21 Å, the anions apart, and each hydrogen on an anion near its face. That potential, with D3's dispersion, laid the sheet on the film and set the stack's height. Then r²SCAN+rVV10 relaxed its atoms for up to about eight steps at Γ, and r²SCAN at one other k-point lined up the sheet and the film's middle by the potentials at their atoms. The insulator's edges are medians over 6 cells of the glass alone, which PET-MAD quenched and r²SCAN relaxed. They are from PBE0 with 1/ε∞ of exact exchange, in one snapshot of PET-MAD's zero-point and 300 K vibrations. The sheet is cut from the 2H crystal, as r²SCAN+rVV10 relaxes that. Its edges are the free sheet's in HSE06, each moved as spin–orbit coupling moves r²SCAN's. The code is our DFT code, but for the crystal, the spin–orbit shifts and the glass's ε∞, which are VASP's.", "check_against_measurements": {"summary": "This method failed its check, against 20 barriers for holes by photoemission on MoS₂ and WS₂ of one or more layers. A change of insulator was 1.31 eV off (root mean square), where 0.5 was allowed and predicting no change gives 1.28. The values were 1.0 eV off, and the worst, one each of TiO₂ and ZnO, 2.5 eV. Three changes of channel on silica were 0.95 eV off, against 0.57. Six conduction edges by internal photoemission were from 0.4 eV too low to 1.4 eV too high. These figures are from before hydrogen was tethered to the anions in the melt. The channel's gap, which the barrier for electrons subtracts, is unchecked, as are the density, the permittivity and the bonds.", "properties": {}}, "known_limit": "Where our DFT code holds a lanthanide's 4f shell in the core, it uses pslibrary's PAW files with an added f projector. That projector was set by agreement with VASP, so a repeat in VASP isn't wholly independent.", "caveats": ["The barriers rest on the dipoles of the film's faces, which the potential and the assumed amount of hydrogen set, and the standard errors leave that out. The potential feels no long-range field, and nothing keeps a film unpolarised. So a stack's barriers are for the film's middle, between faces whose own can differ by 2 eV. An insulator that is grown on a sheet may meet it quite differently, and its screening of the sheet's gap isn't included.", "A stack has a gap if r²SCAN gives it over 0.3 eV at its one k-point. The others are averaged in, and the mean is unsound if they are the majority.", "The learned potential treated Tb as Y. DFT has Tb with its 4f shell in the core, so the edges leave out any 4f levels.", "By our own rule, a cell is partly crystallised if its cations' strongest Bragg peak is over half a perfect crystal's. Glassy ones have 0.15 to 0.4 of it, and some lie between.", "The hybrid's gaps of these glasses can miss those of real films by about 2 eV either way. Silica's is 9.9 eV against a measured 8.9 (Afanas'ev and Stesmans, 2000).", "The quick quench leaves defects in some films, such as molecules of water, or silicon with under four anions."], "this_stack": {"electron_barrier_ev": 3.128, "hole_barrier_ev": -0.06, "r2scan_gap_at_one_k_point_ev": 1.092}, "mean_of_all_stacks": {"electron_barrier_ev": 2.764, "hole_barrier_ev": 0.304, "percent_with_a_gap": 100.0}, "partly_crystallised": false, "strongest_bragg_peak_of_the_cations": 0.365, "closest_pair_across_without_hydrogen": {"atoms": "S–O", "angstrom": 2.81}, "hydrogens_on_no_anion": 0, "oxygens_with_two_or_more_hydrogens": 0, "quench_ps": 14.4, "structure_from_learned_potential": {"lattice_angstrom": [[10.97, 0.0, 0.0], [-5.485, 9.5, 0.0], [0.0, 0.0, 24.77]], "sites_fractional": [["W", 0.1616, 0.6827, 0.0645], ["S", 0.828, 0.3504, 0.0027], ["S", 0.8294, 0.3496, 0.1282], ["W", 0.3289, 0.0165, 0.0652], ["S", 0.9938, 0.6829, 0.0027], ["S", 0.9972, 0.6831, 0.1291], ["W", 0.1628, 0.1833, 0.0657], ["S", 0.8296, 0.8503, 0.0034], ["S", 0.83, 0.8516, 0.1301], ["W", 0.3297, 0.5162, 0.0648], ["S", 0.9958, 0.1823, 0.0026], ["S", 0.9973, 0.1851, 0.1285], ["W", 0.495, 0.8484, 0.0647], ["S", 0.162, 0.5156, 0.0016], ["S", 0.1635, 0.5171, 0.1271], ["W", 0.4958, 0.3523, 0.0663], ["S", 0.1616, 0.0154, 0.0029], ["S", 0.1638, 0.0173, 0.1291], ["W", 0.6634, 0.6843, 0.0665], ["S", 0.3296, 0.3491, 0.0023], ["S", 0.3281, 0.3504, 0.1288], ["W", 0.8304, 0.0169, 0.0663], ["S", 0.4975, 0.6829, 0.002], ["S", 0.4948, 0.683, 0.1282], ["W", 0.6621, 0.1836, 0.0657], ["S", 0.3292, 0.85, 0.0015], ["S", 0.3282, 0.8477, 0.1269], ["W", 0.8294, 0.5175, 0.0665], ["S", 0.4955, 0.1863, 0.0037], ["S", 0.496, 0.1854, 0.1279], ["W", 0.9957, 0.8496, 0.0665], ["S", 0.6634, 0.5184, 0.004], ["S", 0.6625, 0.5173, 0.1301], ["W", 0.9959, 0.3495, 0.065], ["S", 0.6643, 0.0169, 0.0032], ["S", 0.6599, 0.0147, 0.1279], ["O", 0.4073, 0.3871, 0.8211], ["O", 0.6118, 0.4047, 0.4399], ["O", 0.4699, 0.5623, 0.5114], ["Tb", 0.0847, 0.9361, 0.8245], ["O", 0.621, 0.7827, 0.4364], ["Tb", 0.0215, 0.9297, 0.4497], ["O", 0.5675, 0.0458, 0.3271], ["Tb", 0.4061, 0.9769, 0.3893], ["O", 0.6157, 0.5858, 0.7515], ["O", 0.0904, 0.4793, 0.3491], ["Tb", 0.9609, 0.7492, 0.6042], ["O", 0.2265, 0.1387, 0.8776], ["O", 0.0277, 0.49, 0.2426], ["O", 0.6096, 0.4095, 0.6569], ["O", 0.5127, 0.0616, 0.902], ["O", 0.5874, 0.0457, 0.6598], ["O", 0.8919, 0.8602, 0.378], ["Tb", 0.609, 0.5859, 0.8391], ["O", 0.7764, 0.6742, 0.2839], ["Tb", 0.7039, 0.13, 0.5189], ["O", 0.4963, 0.5551, 0.3573], ["Tb", 0.1607, 0.0321, 0.679], ["O", 0.121, 0.5212, 0.6451], ["O", 0.3289, 0.9891, 0.8167], ["O", 0.4569, 0.3653, 0.2675], ["Tb", 0.7704, 0.9992, 0.6539], ["O", 0.3869, 0.4814, 0.676], ["O", 0.9313, 0.6069, 0.6899], ["Tb", 0.4012, 0.3345, 0.4785], ["O", 0.9081, 0.2281, 0.6676], ["Tb", 0.2441, 0.6448, 0.292], ["Tb", 0.4827, 0.0455, 0.7405], ["Tb", 0.8792, 0.4102, 0.6436], ["O", 0.6035, 0.0693, 0.4369], ["O", 0.7221, 0.8676, 0.7294], ["Tb", 0.1766, 0.2921, 0.8094], ["O", 0.8661, 0.5501, 0.3796], ["Tb", 0.1449, 0.3435, 0.6784], ["O", 0.4803, 0.0411, 0.5524], ["O", 0.2003, 0.6944, 0.8228], ["O", 0.8439, 0.7744, 0.8207], ["O", 0.2417, 0.4308, 0.2742], ["Tb", 0.2558, 0.9377, 0.529], ["Tb", 0.7486, 0.9865, 0.3917], ["Tb", 0.4977, 0.6912, 0.7148], ["O", 0.2648, 0.369, 0.418], ["O", 0.1659, 0.5533, 0.459], ["O", 0.7377, 0.2943, 0.5769], ["Tb", 0.8435, 0.7372, 0.7285], ["Tb", 0.5285, 0.2068, 0.6146], ["O", 0.0818, 0.1451, 0.3114], ["O", 0.7552, 0.9299, 0.3051], ["Tb", 0.3026, 0.3029, 0.3369], ["Tb", 0.0395, 0.32, 0.4403], ["O", 0.7352, 0.6403, 0.5758], ["Tb", 0.4243, 0.8654, 0.8524], ["O", 0.8721, 0.2151, 0.3735], ["O", 0.3887, 0.1369, 0.6856], ["O", 0.5565, 0.2505, 0.7775], ["Tb", 0.7586, 0.935, 0.8116], ["O", 0.8378, 0.3382, 0.4708], ["O", 0.5516, 0.758, 0.6304], ["O", 0.989, 0.0768, 0.8187], ["O", 0.2248, 0.123, 0.4951], ["Tb", 0.1389, 0.542, 0.5492], ["Tb", 0.139, 0.6477, 0.7291], ["Tb", 0.9865, 0.2859, 0.2971], ["O", 0.0824, 0.3236, 0.5283], ["Tb", 0.4096, 0.8532, 0.6192], ["Tb", 0.4583, 0.2108, 0.8543], ["O", 0.7356, 0.3434, 0.3026], ["O", 0.1057, 0.738, 0.3115], ["O", 0.3577, 0.7908, 0.7093], ["O", 0.9225, 0.0684, 0.4588], ["Tb", 0.5476, 0.5927, 0.273], ["Tb", 0.5205, 0.5149, 0.6033], ["O", 0.4592, 0.7304, 0.2557], ["O", 0.0794, 0.8631, 0.7456], ["O", 0.5556, 0.7507, 0.8492], ["O", 0.0163, 0.8974, 0.538], ["Tb", 0.9361, 0.9135, 0.2975], ["Tb", 0.7169, 0.6304, 0.3955], ["Tb", 0.0398, 0.1168, 0.55], ["O", 0.1483, 0.451, 0.7606], ["O", 0.4446, 0.0188, 0.2307], ["Tb", 0.6967, 0.7736, 0.5192], ["O", 0.5148, 0.3459, 0.5516], ["Tb", 0.7258, 0.3007, 0.3935], ["O", 0.1938, 0.873, 0.4398], ["Tb", 0.3901, 0.6152, 0.4278], ["O", 0.2105, 0.2175, 0.7369], ["O", 0.2025, 0.8939, 0.6178], ["O", 0.9544, 0.562, 0.5664], ["O", 0.9217, 0.8889, 0.658], ["O", 0.7829, 0.998, 0.5616], ["Tb", 0.7528, 0.4723, 0.5175], ["Tb", 0.6068, 0.9575, 0.2571], ["Tb", 0.0964, 0.6557, 0.4005], ["O", 0.3354, 0.7492, 0.3741], ["O", 0.3955, 0.1645, 0.3561], ["O", 0.8189, 0.156, 0.2344], ["Tb", 0.4661, 0.353, 0.7282], ["O", 0.6338, 0.4236, 0.8876], ["Tb", 0.5206, 0.2099, 0.2815], ["O", 0.8211, 0.6996, 0.4721], ["O", 0.2985, 0.7577, 0.5453], ["O", 0.5932, 0.9869, 0.7986], ["Tb", 0.8943, 0.5621, 0.2911], ["O", 0.1534, 0.1858, 0.624], ["H", 0.817, 0.2178, 0.2072], ["H", 0.259, 0.4041, 0.2392], ["H", 0.3866, 0.9917, 0.1991], ["H", 0.0342, 0.4844, 0.204], ["H", 0.7118, 0.4383, 0.9097], ["H", 0.1943, 0.139, 0.9138], ["H", 0.1722, 0.5969, 0.8291], ["H", 0.5917, 0.091, 0.9256]]}, "structure_after_r2scan": {"lattice_angstrom": [[10.97, 0.0, 0.0], [-5.485, 9.5, 0.0], [0.0, 0.0, 24.77]], "sites_fractional": [["W", 0.1504, 0.6982, 0.0606], ["S", 0.8177, 0.3653, 0.9986], ["S", 0.8178, 0.3654, 0.1252], ["W", 0.3195, 0.0333, 0.0614], ["S", 0.9831, 0.699, 0.9982], ["S", 0.9854, 0.6976, 0.1255], ["W", 0.1525, 0.1997, 0.0619], ["S", 0.8192, 0.8665, 0.9992], ["S", 0.8188, 0.8658, 0.1267], ["W", 0.3192, 0.5326, 0.061], ["S", 0.985, 0.1982, 0.9986], ["S", 0.9878, 0.2006, 0.1258], ["W", 0.4849, 0.865, 0.0612], ["S", 0.1511, 0.5311, 0.9977], ["S", 0.1533, 0.5333, 0.1238], ["W", 0.4853, 0.3672, 0.0618], ["S", 0.1501, 0.0306, 0.9994], ["S", 0.1531, 0.0329, 0.1255], ["W", 0.652, 0.7003, 0.0625], ["S", 0.3187, 0.3656, 0.9978], ["S", 0.3188, 0.3671, 0.1253], ["W", 0.8203, 0.0329, 0.0632], ["S", 0.4863, 0.6993, 0.9978], ["S", 0.4841, 0.6988, 0.125], ["W", 0.6508, 0.1988, 0.062], ["S", 0.3185, 0.8657, 0.9975], ["S", 0.3162, 0.8631, 0.1234], ["W", 0.8177, 0.5325, 0.062], ["S", 0.4856, 0.2013, 0.9985], ["S", 0.4848, 0.2011, 0.1248], ["W", 0.9845, 0.8647, 0.0627], ["S", 0.6521, 0.5352, 0.9991], ["S", 0.6514, 0.5329, 0.1259], ["W", 0.9849, 0.3649, 0.0618], ["S", 0.6553, 0.0325, 0.9998], ["S", 0.6503, 0.0306, 0.1251], ["O", 0.4228, 0.3858, 0.8234], ["O", 0.6081, 0.4021, 0.4414], ["O", 0.4198, 0.5216, 0.5173], ["Tb", 0.0959, 0.9373, 0.8265], ["O", 0.6227, 0.7621, 0.4432], ["Tb", 0.0259, 0.9242, 0.4511], ["O", 0.5499, 0.0263, 0.3236], ["Tb", 0.4022, 0.9636, 0.3905], ["O", 0.6282, 0.5862, 0.7535], ["O", 0.0841, 0.4633, 0.3529], ["Tb", 0.9666, 0.7488, 0.6052], ["O", 0.237, 0.1425, 0.8795], ["O", 0.0253, 0.4798, 0.2438], ["O", 0.6491, 0.3956, 0.663], ["O", 0.5229, 0.06, 0.9075], ["O", 0.5951, 0.0432, 0.6618], ["O", 0.8861, 0.8537, 0.3805], ["Tb", 0.6242, 0.5856, 0.841], ["O", 0.7735, 0.6667, 0.2825], ["Tb", 0.7273, 0.1331, 0.5185], ["O", 0.4892, 0.5458, 0.3592], ["Tb", 0.1703, 0.0378, 0.6799], ["O", 0.1354, 0.5292, 0.6484], ["O", 0.3351, 0.9857, 0.8209], ["O", 0.4524, 0.359, 0.2671], ["Tb", 0.7831, 0.0079, 0.6584], ["O", 0.4027, 0.4777, 0.6773], ["O", 0.9468, 0.6212, 0.6879], ["Tb", 0.3972, 0.3224, 0.481], ["O", 0.9178, 0.236, 0.6726], ["Tb", 0.24, 0.6315, 0.2964], ["Tb", 0.4877, 0.0393, 0.7422], ["Tb", 0.8695, 0.4086, 0.6473], ["O", 0.6014, 0.0589, 0.4367], ["O", 0.7281, 0.8667, 0.7325], ["Tb", 0.192, 0.2953, 0.812], ["O", 0.8554, 0.5333, 0.3765], ["Tb", 0.1557, 0.3499, 0.6819], ["O", 0.4955, 0.0322, 0.5525], ["O", 0.2175, 0.6888, 0.8225], ["O", 0.8553, 0.7743, 0.8228], ["O", 0.2372, 0.4194, 0.2765], ["Tb", 0.2755, 0.934, 0.5284], ["Tb", 0.741, 0.97, 0.394], ["Tb", 0.5046, 0.6866, 0.7167], ["O", 0.2575, 0.3558, 0.4206], ["O", 0.1592, 0.5431, 0.4614], ["O", 0.7454, 0.2903, 0.5759], ["Tb", 0.8555, 0.7418, 0.7297], ["Tb", 0.5351, 0.2006, 0.6148], ["O", 0.0801, 0.1359, 0.3134], ["O", 0.7537, 0.9232, 0.3044], ["Tb", 0.3013, 0.2962, 0.3398], ["Tb", 0.0311, 0.313, 0.4383], ["O", 0.7345, 0.6364, 0.5749], ["Tb", 0.4305, 0.8592, 0.8554], ["O", 0.8604, 0.1995, 0.3734], ["O", 0.3982, 0.1366, 0.6873], ["O", 0.5665, 0.2452, 0.7809], ["Tb", 0.7682, 0.9343, 0.8151], ["O", 0.8355, 0.3384, 0.4673], ["O", 0.5566, 0.7504, 0.6313], ["O", 1.0, 0.078, 0.8223], ["O", 0.2179, 0.1094, 0.499], ["Tb", 0.1362, 0.5294, 0.5521], ["Tb", 0.1492, 0.6513, 0.7286], ["Tb", 0.98, 0.2717, 0.2984], ["O", 0.039, 0.3021, 0.5283], ["Tb", 0.4236, 0.8473, 0.6191], ["Tb", 0.4667, 0.2092, 0.8567], ["O", 0.7302, 0.3267, 0.2992], ["O", 0.1014, 0.7258, 0.3136], ["O", 0.3687, 0.7935, 0.7092], ["O", 0.9011, 0.0481, 0.4618], ["Tb", 0.5442, 0.5871, 0.2759], ["Tb", 0.5137, 0.5194, 0.5982], ["O", 0.4534, 0.7221, 0.2541], ["O", 0.0924, 0.8687, 0.7467], ["O", 0.5695, 0.75, 0.8544], ["O", 0.9791, 0.8906, 0.5383], ["Tb", 0.9346, 0.9029, 0.3003], ["Tb", 0.7136, 0.6203, 0.3987], ["Tb", 0.0449, 0.1183, 0.5538], ["O", 0.1721, 0.4604, 0.7632], ["O", 0.4651, 0.0334, 0.217], ["Tb", 0.745, 0.8013, 0.5217], ["O", 0.5202, 0.3435, 0.554], ["Tb", 0.7131, 0.2883, 0.3927], ["O", 0.1939, 0.8647, 0.4411], ["Tb", 0.3835, 0.6016, 0.4335], ["O", 0.2231, 0.2195, 0.7392], ["O", 0.2048, 0.9048, 0.6132], ["O", 0.9571, 0.5585, 0.5691], ["O", 0.9301, 0.8941, 0.6595], ["O", 0.7948, 0.003, 0.568], ["Tb", 0.7555, 0.4671, 0.5183], ["Tb", 0.6058, 0.9494, 0.2557], ["Tb", 0.084, 0.643, 0.4038], ["O", 0.3285, 0.7348, 0.377], ["O", 0.4006, 0.1608, 0.3581], ["O", 0.816, 0.1525, 0.2303], ["Tb", 0.4857, 0.3533, 0.7288], ["O", 0.6528, 0.4208, 0.8902], ["Tb", 0.5141, 0.1996, 0.2801], ["O", 0.844, 0.6888, 0.4706], ["O", 0.2984, 0.7493, 0.5463], ["O", 0.6, 0.9852, 0.8034], ["Tb", 0.888, 0.5505, 0.2902], ["O", 0.1664, 0.1971, 0.6257], ["H", 0.7966, 0.223, 0.2159], ["H", 0.2625, 0.3902, 0.2436], ["H", 0.3692, 0.9663, 0.2073], ["H", 0.0365, 0.466, 0.2062], ["H", 0.7434, 0.4342, 0.9001], ["H", 0.1851, 0.144, 0.9104], ["H", 0.2002, 0.5924, 0.8206], ["H", 0.6237, 0.1021, 0.9092]]}, "definitions": "The barrier for holes is the channel's valence edge less the insulator's, and that for electrons is the insulator's conduction edge less the channel's. By our own rule, the glass's valence edge passes over one filled level for every 20 anions, which in oxides usually puts it 0.2 to 0.7 eV under the highest, and with nitrogen can put it further. Its conduction edge passes over up to as many empty levels that are spread over fewer than ten atoms.", "run_times": ["r²SCAN and HSE06 on the channel in our DFT code, 2 runs (3 to 12 atoms): 22 to 28 s each on 16 vCPUs (AMD EPYC, Intel Xeon).", "melt, quench and vibrations of the glass with PET-MAD, 6 runs (95 atoms): 2,027 to 2,539 s each on 4 vCPUs (AMD EPYC).", "r²SCAN relaxation of the glass in our DFT code, 6 runs (95 atoms): 109 to 561 s each on 16 vCPUs (AMD EPYC, Intel Xeon).", "levels of the glass in our DFT code, once with HSE06 and twice with dielectric-dependent PBE0, 6 runs (95 atoms): 208 to 405 s each on 16 vCPUs (AMD EPYC).", "melt and quench of the film with PET-MAD, 16 runs (117 atoms): 1,512 to 6,710 s each on 4 vCPUs (AMD EPYC).", "relaxation of the sheet on the film with PET-MAD and D3, 16 runs (153 atoms): 226 to 657 s each on 4 vCPUs (AMD EPYC, Intel Xeon).", "r²SCAN+rVV10 relaxation of the stack in our DFT code, 16 runs (153 atoms): 69 to 399 s each on 16 vCPUs (AMD EPYC, Intel Xeon)."]}